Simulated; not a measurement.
{"formula": "Ba2MoF8", "space_group": "C2/m", "property": "lattice thermal conductivity", "of": {"temperature_K": 300}, "method": {"name": "harmonic phonons by finite displacements in r²SCAN+U", "program": "Our DFT code for the forces and phonopy 4.13 for the interpolation, with our own scripts for the force constants and sums", "known_error": "In our tests of r²SCAN, 11 of 136 crystals with a measured structure had an imaginary mode, and in 7 crystals whose lowest mode was at 20i to 73i cm⁻¹, VASP's lay within 9 cm⁻¹ of it."}, "notes": ["Wavevectors q are in the reciprocal axes of the conventional cell.", "The remaining notes are on the crystal's structure and ground state.", "The gap in r²SCAN+U may be too narrow, but a U on Mo or W can also open a gap in a crystal that is really a metal.", "r²SCAN+U can choose the wrong magnetic order, or give one to a crystal that really has none."], "caution": "Some of these results are doubtful; see the notes after them.", "values": {"conductivity_W_per_m_K": null}, "structure": {"cell": {"a": 10.755, "b": 7.99, "c": 4.962, "beta": 109.28}, "sites": [["Ba", "4i", 0.3367, 0, 0.6404], ["Mo", "2a", 0, 0, 0], ["F", "4i", 0.1107, 0, 0.7652], ["F", "4i", 0.4107, 0, 0.1924], ["F", "8j", 0.1224, 0.168, 0.2492]], "relaxed_in": "r²SCAN+U (U = 2.7 eV on Mo)", "starting_structure": "a calculated one from the Alexandria database"}, "ground_state": {"method": "r²SCAN+U", "program": "our DFT code", "energy_above_hull_meV_per_atom": 26, "magnetic_order": "ferromagnetic", "kind_of_order_is_decided_in_this_method": false}, "notes_on_the_results": {"notes": ["No conductivity was calculated, since the Boltzmann equation needs every phonon to be real.", "There are imaginary modes at 6 of the 6 wavevectors that were calculated. The lowest calculated mode is 1306i cm⁻¹ at the zone-boundary point q = (1, 0, 0). It has 100% of its kinetic energy on F. F moves furthest. So the crystal, as calculated, would distort at 0 K. But the noise in the force constants is put at 3.06 eV/Å², far above the usual. With a Hubbard U that can mean that the slightest shifts rearrange the electrons, so that the forces aren't proportional to them. The size of that frequency then means little.", "With a Hubbard U, so large an imaginary mode, beside unusually noisy force constants, probably means that the electrons' calculated state is itself unstable, or nearly so, to an order of charges or orbitals that its cell or symmetry leaves out. It then doesn't show that the real crystal distorts. So none of its frequencies counts as a value.", "The remaining notes are on the crystal's structure and ground state.", "The magnetic order is undecided, since the lowest states are too close to rank with confidence.", "The gap depends on the order: in r²SCAN+U and on the same k-points, another state, with opposed spins and no net moment, has a gap that is 0.09 eV wider."]}, "run_times": {"this_property": ["Our DFT code, r²SCAN+U single point, 92 runs (spin-polarised): from 20 s (11 atoms, 128 k-points) to 2.3 min (22 atoms, 64 k-points) on 16 vCPUs (AMD EPYC), summing to 96 min.", "Our DFT code, PBEsol+U single point, 5 runs (11 atoms, spin-polarised): from 7 s (30 k-points, light settings) to 29 s (224 k-points) on 4 vCPUs (AMD EPYC), summing to 70 s.", "Our DFT code, PBEsol+U search for the lowest filling of the orbitals, 2 runs (11 atoms, 12 k-points, spin-polarised, light settings): 7 to 36 s each on 4 vCPUs (AMD EPYC).", "Our DFT code, PBEsol+U relaxation (11 atoms, 60 k-points, spin-polarised, 6 steps): 11 s on 16 vCPUs (AMD EPYC).", "Our DFT code, PBEsol+U single point with band energies, 2 runs (11 atoms, 224 k-points, spin-polarised): 10 s (bands at 20 k-points) and 12 s (bands at 90 k-points) on 16 vCPUs (AMD EPYC).", "Our DFT code, PBEsol+U DFPT permittivity and Born charges with their ground state (11 atoms, 80 k-points, further k-points of its own for the field's response, spin-polarised): 52 s on 16 vCPUs (AMD EPYC).", "phonopy, phonon spectrum and thermal properties from given force constants (11 atoms): 3 s on 4 vCPUs (AMD EPYC).", "phonopy, phonon density of states from given force constants (11 atoms): 2 s on 4 vCPUs (AMD EPYC).", "Together these used 26 vCPU-hours."]}}